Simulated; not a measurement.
{"material": "amorphous Al₆₅Si₂₂B₁₃ oxynitride with 5% N", "family": "silicate glasses and oxynitrides", "design": {"base": "Al", "second": "B", "second_percent": 13, "third": "Si", "third_percent": 22, "fourth": null, "fourth_percent": 0, "nitrogen": 5}, "nominal_atomic_percent": {"Al": 25.28, "B": 5.06, "N": 3.06, "O": 58.05, "Si": 8.56}, "method": "One cell of this glass, which learned potentials quenched from the melt and DFT then relaxed. One cell's values scatter about the glass's. Springs kept the hot anions from pairing. So fast a quench leaves more disorder than a real glass has, and the composition may really crystallise or unmix. VASP then calculated the cells in r²SCAN+rVV10 at one k-point, without spin. A cell counts as relaxed if no force is over 0.15 eV/Å. A learned potential proposes how the ions follow a strain or a field, and directions in which it slides are pinned. That can leave one cell's modulus a fifth too high. The moduli are Voigt's averages, an upper bound. Neighbours are counted within 1.32 times the cation's usual distance to its three nearest anions, and their means are over the cations. The mean bond length averages each kind of bond's median. The formation energy is from the elements' crystals and molecules, whose runs had their own cutoff and k-meshes, with no correction. The electrons' responses are plain r²SCAN's. The spectrum is of independent electrons on a finer mesh, with the empty bands raised by HSE06's shift. Tauc's line is fitted where α is 30,000 to 200,000 per cm, and no gap is given where it ends well below the cells' lowest transitions. The index is at 633 nm, from ε∞ in a finite field, with that spectrum's dispersion.", "check_against_measurements": {"summary": "Against measurements on dense films and bulk glasses of oxides and oxynitrides, this method's mean error, and its root-mean-square error in a change, were: density 1% low and 5% (45 cases); Young's modulus 18% low and 21% (29 cases); index 1% high and 3% (34 cases); dielectric constant κ 3% low and 37% (76 cases); Tauc gap 13% low and 23% (31 cases, and 1 with no value). Over amorphous materials of all sorts, they were 1% high and 2% for 50 bond lengths, and 1% high and 13% for 53 coordination numbers. No formation energy or thermal conductivity was compared.", "properties": {"density": {"bar": "met", "least_change_taken_as_resolved": "12%"}, "Young's modulus": {"bar": "missed, with an error in a change of 21% (23% among films), against a bar of 11% and 64% for predicting no change", "least_change_taken_as_resolved": "26%"}, "refractive index": {"bar": "missed, with an error in a change of 4.1% among films, against a bar of 3.5% and 19% for predicting no change", "least_change_taken_as_resolved": "7%"}, "dielectric constant κ": {"bar": "missed, with an error in a change of 37% (45% among films), against a bar of 15% and 90% for predicting no change", "least_change_taken_as_resolved": "45%"}, "Tauc gap": {"bar": "missed, with an error in a change of 23%, against a bar of 9% and 39% for predicting no change", "least_change_taken_as_resolved": "26%"}, "mean bond length": {"bar": "missed, with an error in a change of 2.7% among films, against a bar of 2% and 22% for predicting no change", "least_change_taken_as_resolved": "4%"}, "mean coordination number": {"bar": "missed, with an error in a change of 13% (15% among films), against a bar of 10% and 69% for predicting no change", "least_change_taken_as_resolved": "17%"}}}, "atoms_in_the_cell": {"Al": 25, "B": 5, "N": 4, "O": 57, "Si": 9}, "density_g_per_cm3": 2.97, "youngs_modulus_gpa": 137.904, "mean_coordination": 4.256, "mean_bond_length_angstrom": 1.748, "formation_energy_ev_per_atom": -2.895, "bulk_modulus_gpa": 93.876, "shear_modulus_gpa": 54.934, "failures": [], "structure_from_the_learned_potential": {"cubic_cell_side_angstrom": 10.295, "positions_angstrom": {"Al": [[9.481, 2.063, 6.637], [9.592, 4.773, 8.234], [3.164, 3.019, 3.673], [0.16, 6.355, 0.388], [4.468, 0.797, 7.415], [0.603, 3.73, 4.259], [2.435, 5.232, 8.993], [2.607, 7.855, 2.051], [0.346, 9.879, 5.871], [9.562, 1.024, 3.863], [7.32, 0.475, 6.554], [5.017, 4.579, 9.866], [7.592, 2.858, 3.984], [7.605, 0.776, 1.501], [3.182, 6.865, 5.137], [8.803, 0.667, 9.458], [2.53, 5.3, 2.394], [1.759, 2.753, 6.916], [1.518, 0.252, 2.651], [7.971, 4.751, 1.059], [7.381, 3.17, 8.6], [1.069, 7.394, 7.85], [5.61, 4.534, 3.405], [8.085, 8.133, 5.495], [7.783, 7.971, 0.421]], "B": [[3.751, 5.048, 7.064], [3.775, 0.169, 3.286], [4.112, 6.925, 8.369], [5.427, 2.409, 5.461], [2.236, 9.718, 7.847]], "N": [[0.238, 1.513, 2.382], [4.446, 5.51, 8.339], [5.84, 3.035, 9.537], [8.133, 1.533, 7.926]], "O": [[1.596, 6.41, 1.339], [6.809, 4.442, 4.863], [8.894, 0.348, 5.615], [3.031, 9.373, 2.936], [1.359, 9.184, 1.314], [8.164, 9.734, 0.358], [5.633, 10.173, 6.335], [2.633, 2.156, 8.37], [9.575, 4.07, 1.592], [8.79, 6.524, 0.942], [3.165, 4.151, 10.192], [1.637, 6.983, 6.079], [6.481, 8.075, 1.516], [2.524, 4.458, 7.38], [2.641, 6.72, 3.49], [5.263, 0.523, 8.914], [8.455, 6.379, 5.36], [1.039, 2.659, 0.113], [9.364, 2.751, 4.73], [3.06, 10.213, 6.955], [7.081, 3.837, 2.508], [4.024, 5.457, 5.825], [1.053, 9.109, 7.353], [1.664, 3.858, 2.87], [2.028, 3.044, 5.144], [5.973, 1.027, 1.154], [0.081, 3.447, 7.35], [6.469, 6.505, 6.754], [9.861, 8.208, 5.409], [0.135, 0.209, 9.504], [7.944, 4.339, 7.178], [4.012, 7.147, 1.23], [3.997, 4.323, 2.614], [7.543, 8.83, 7.095], [6.055, 5.537, 0.697], [2.439, 9.573, 9.201], [4.912, 2.956, 4.301], [0.65, 10.15, 4.16], [0.403, 7.848, 9.585], [3.645, 1.688, 0.41], [2.699, 7.018, 8.562], [0.68, 5.287, 9.351], [4.963, 0.116, 3.88], [0.732, 1.232, 6.537], [0.266, 5.352, 4.67], [6.855, 8.767, 4.511], [6.768, 1.981, 5.42], [4.954, 7.968, 8.205], [8.38, 4.337, 9.553], [7.372, 7.36, 9.161], [9.986, 6.33, 7.308], [4.269, 8.194, 5.259], [3.02, 1.31, 3.096], [4.671, 2.323, 6.564], [7.933, 1.218, 3.16], [5.661, 6.267, 3.213], [8.692, 1.897, 0.476]], "Si": [[5.524, 6.823, 1.72], [5.217, 1.557, 10.15], [5.391, 9.259, 4.958], [10.103, 2.585, 1.195], [1.041, 9.324, 10.013], [6.563, 7.702, 7.863], [2.562, 2.567, 9.919], [0.002, 6.572, 5.645], [7.366, 5.361, 6.042]]}}, "structure_relaxed_by_dft": {"cubic_cell_side_angstrom": 10.291, "positions_angstrom": {"Al": [[9.483, 2.055, 6.634], [9.588, 4.769, 8.229], [3.168, 3.027, 3.669], [0.144, 6.339, 0.396], [4.46, 0.795, 7.427], [0.61, 3.732, 4.247], [2.43, 5.233, 8.997], [2.6, 7.851, 2.042], [0.361, 9.874, 5.867], [9.571, 1.014, 3.863], [7.323, 0.475, 6.546], [5.011, 4.577, 9.869], [7.597, 2.856, 3.986], [7.603, 0.784, 1.51], [3.18, 6.863, 5.132], [8.793, 0.67, 9.456], [2.541, 5.305, 2.379], [1.761, 2.753, 6.913], [1.527, 0.254, 2.646], [7.966, 4.751, 1.059], [7.372, 3.172, 8.601], [1.06, 7.384, 7.856], [5.62, 4.533, 3.399], [8.094, 8.138, 5.48], [7.779, 7.976, 0.424]], "B": [[3.751, 5.034, 7.07], [3.789, 0.179, 3.272], [4.11, 6.936, 8.379], [5.429, 2.411, 5.465], [2.233, 9.708, 7.85]], "N": [[0.237, 1.509, 2.376], [4.432, 5.514, 8.349], [5.827, 3.03, 9.538], [8.13, 1.536, 7.923]], "O": [[1.581, 6.409, 1.341], [6.81, 4.441, 4.859], [8.902, 0.352, 5.613], [3.059, 9.379, 2.884], [1.336, 9.175, 1.323], [8.159, 9.737, 0.373], [5.633, 10.172, 6.341], [2.635, 2.138, 8.365], [9.583, 4.082, 1.581], [8.773, 6.526, 0.957], [3.161, 4.145, 10.196], [1.639, 6.968, 6.08], [6.455, 8.078, 1.494], [2.521, 4.443, 7.387], [2.642, 6.719, 3.485], [5.251, 0.51, 8.926], [8.452, 6.381, 5.362], [1.028, 2.658, 0.097], [9.374, 2.75, 4.727], [3.066, 10.194, 6.956], [7.096, 3.838, 2.506], [4.014, 5.46, 5.83], [1.046, 9.098, 7.348], [1.675, 3.861, 2.859], [2.033, 3.05, 5.141], [5.969, 1.03, 1.167], [0.081, 3.447, 7.341], [6.46, 6.504, 6.755], [9.866, 8.205, 5.398], [0.126, 0.209, 9.5], [7.938, 4.339, 7.177], [3.996, 7.104, 1.22], [4.008, 4.325, 2.61], [7.549, 8.831, 7.079], [6.062, 5.527, 0.701], [2.428, 9.565, 9.209], [4.914, 2.965, 4.306], [0.673, 10.146, 4.161], [0.387, 7.837, 9.586], [3.633, 1.682, 0.422], [2.691, 7.024, 8.568], [0.675, 5.289, 9.343], [4.969, 0.128, 3.887], [0.742, 1.23, 6.537], [0.257, 5.354, 4.644], [6.856, 8.772, 4.506], [6.773, 1.981, 5.423], [4.959, 7.975, 8.212], [8.377, 4.339, 9.549], [7.389, 7.369, 9.152], [9.98, 6.323, 7.304], [4.264, 8.195, 5.247], [3.019, 1.32, 3.106], [4.672, 2.316, 6.57], [7.939, 1.221, 3.166], [5.662, 6.267, 3.213], [8.683, 1.902, 0.478]], "Si": [[5.518, 6.812, 1.713], [5.207, 1.554, 10.158], [5.39, 9.262, 4.962], [10.1, 2.589, 1.192], [1.023, 9.314, 10.016], [6.566, 7.707, 7.858], [2.557, 2.561, 9.915], [0.003, 6.567, 5.635], [7.36, 5.361, 6.042]]}}, "run_times": ["melt and quench on the learned potential PET-MAD-S 1.6 (with VASP's single points, to correct its pressure), 6 runs (100 to 103 atoms): 5,760 to 5,986 s each on 4 vCPUs (AMD EPYC).", "r²SCAN+rVV10 relaxation in VASP, 6 runs (100 to 103 atoms): 200 to 579 s each on 16 vCPUs (AMD EPYC, Intel Xeon).", "r²SCAN response to a field in VASP, 4 runs (100 to 103 atoms): 653 to 1,139 s each on 16 vCPUs (AMD EPYC).", "r²SCAN+rVV10 force constants in VASP, 4 runs (100 to 103 atoms): 442 to 637 s each on 16 vCPUs (AMD EPYC).", "r²SCAN+rVV10 elastic constants in VASP, 6 runs (100 to 103 atoms): 553 to 1,034 s each on 16 vCPUs (AMD EPYC, Intel Xeon).", "HSE06 levels in VASP, 4 runs (100 to 103 atoms): 112 to 121 s each on 16 vCPUs (AMD EPYC, Intel Xeon).", "r²SCAN optical spectrum in VASP, 4 runs (100 to 103 atoms): 428 to 472 s each on 16 vCPUs (AMD EPYC, Intel Xeon)."]}